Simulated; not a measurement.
{"formula": "La2Pd3Si2", "space_group": "C2/m", "property": "relaxed structure and formation energy", "method": {"name": "r²SCAN", "program": "dft", "known_error": "On alloys and other crystals with few anions or none in our tests, it missed measured formation enthalpies by 0.05 eV per atom and volumes by 1.5% on average. Its competing phases and elements may have used any of our builds. Put on one zero, their energies agreed within 0.13 meV per atom in nine of ten, but about one magnetic run in fifty ended in another state."}, "notes": ["A learned potential took the relaxation's first steps, and DFT finished it. No distortion of lower symmetry was looked for, except any that an order of spins or orbitals brings, so the crystal may be unstable against one.", "The hull is built from a list of measured and predicted phases of these elements, in the same method. Most of those were relaxed by a learned potential and then loosely by DFT, which in a few left the potential's cell as it was.", "In our tests the cohesive energies of 22 transition metals missed by 0.4 eV per atom on average, and a compound carries its elements' errors in proportion.", "The states at the Fermi level are averaged over about 0.1 eV.", "A label such as Pd1 counts that element's sites, in the structure's order.", "The formation energy is relative to double hcp La, fcc Pd (ferromagnetic in r²SCAN, unlike the real metal; the moments lower that metal by about 10 meV per Pd atom) and diamond Si."], "structure": {"cell": {"a": 10.974, "b": 3.982, "c": 7.17, "beta": 115.79}, "sites": [["La", "4i", 0.3691, 0, 0.2332], ["Pd", "2a", 0, 0, 0], ["Pd", "4i", 0.144, 0, 0.4267], ["Si", "4i", 0.3505, 0, 0.7765]], "relaxed_in": "r²SCAN", "before_relaxation": {"source": "a calculated one from the Alexandria database", "space_group": "C2/m", "cell": {"a": 10.872, "b": 4.021, "c": 7.167, "beta": 115.34}, "sites": [["La", "4i", 0.3669, 0, 0.2305], ["Pd", "2a", 0, 0, 0], ["Pd", "4i", 0.1392, 0, 0.4301], ["Si", "4i", 0.3505, 0, 0.7751]]}}, "values": {"formation_energy_eV_per_atom": -0.876, "energy_above_hull_meV_per_atom": 95, "cohesive_energy_eV_per_atom": 5.09, "band_gap_eV": 0.0, "states_at_fermi_level_per_eV_per_atom": 0.51, "unenhanced_sommerfeld_coefficient_mJ_per_K2_per_mol_of_atoms": 1.2, "density_g_per_cm3": 7.69, "volume_Å3_per_atom": 20.15, "magnetic_order": "none", "dimensions_of_bonding": 3, "is_polar": false, "nearest_neighbours_Å": {"Pd–Si": 2.48, "La–Si": 3.1}, "neighbours": {"La": "4 Si (2 at 3.10, 1 at 3.11 and 1 at 3.19 Å), 8 Pd at 3.20 to 3.65 Å and 5 La (1 at 3.65, 2 at 3.79 and 2 at 3.98 Å)", "Pd1": "4 Si at 2.63 Å, 2 Pd at 2.77 Å and 6 La (4 at 3.30 and 2 at 3.65 Å)", "Pd2": "3 Si (2 at 2.48 and 1 at 2.55 Å), 3 Pd (1 at 2.77 and 2 at 2.89 Å) and 5 La (2 at 3.20, 1 at 3.32 and 2 at 3.37 Å)", "Si": "5 Pd (2 at 2.48, 1 at 2.55 and 2 at 2.63 Å) and 4 La (2 at 3.10, 1 at 3.11 and 1 at 3.19 Å)"}, "shortest_distances_of_other_pairs_Å": {"Si–Si": 3.45}, "lowest_mixture_of_other_formulas": [{"formula": "LaPd2Si", "space_group": "Cmcm", "share_of_atoms": 0.571, "formation_energy_eV_per_atom": -0.954, "structure_is_from": "OQMD"}, {"formula": "LaPdSi", "space_group": "P2_1/c", "share_of_atoms": 0.429, "formation_energy_eV_per_atom": -0.994, "structure_is_from": "the Materials Project"}], "energy_above_that_mixture_meV_per_atom": 95}, "notes_on_the_results": {"notes": ["Another structure of this formula, one built by analogy with a form of La₂Ni₃Si₂, in space group P2_1/c, lies 31 meV per atom below the crystal. That structure has a formation energy of −0.907 eV per atom and 21.2 Å³ per atom, and is listed with 28 atoms in its primitive cell. On its own mesh of k-points, that structure's gap is zero in r²SCAN.", "No lower state came from starting with parallel or opposed spins."]}, "run_times": {"relaxation_and_ground_state": ["The learned potential PET-MAD, first guess at the structure, which DFT may not use (7 atoms): 15 s on 4 vCPUs (AMD EPYC).", "r²SCAN single point, 8 runs (7 atoms): from 7 s (240 k-points, light settings) to 16 s (240 k-points, spin-polarised, light settings) on 4 vCPUs (AMD EPYC), summing to 1.8 min.", "r²SCAN single point, 5 runs: from 10 s (7 atoms, 735 k-points) to 23 s (14 atoms, 120 k-points, spin-polarised, light settings) on 16 vCPUs, summing to 83 s.", "r²SCAN relaxation (7 atoms, 288 k-points, 6 steps): 11 s on 16 vCPUs (AMD EPYC).", "r²SCAN single point with band energies (7 atoms, 300 k-points, bands at 451 k-points): 8 s on 16 vCPUs (AMD EPYC).", "Together these used 35 vCPU-minutes."]}}